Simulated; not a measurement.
{"formula": "Sr8Ga2Sn", "space_group": "C2/m", "property": "Bader charges", "method": {"name": "r²SCAN, with Bader's analysis of the density", "program": "our DFT code", "known_error": "In our tests on over 100 crystals, our DFT code's and VASP's mean charges of an element differed by 0.01 e in the median, and by about 0.3 e at most, in perchlorates, where our DFT code's match a calculation with all the electrons."}, "notes": ["Sites are numbered by element in the order of the structure's list, and are given only where an element's atoms differ by 0.05 e or more.", "A Bader charge is not an oxidation state: in a salt it's usually smaller, and in an alloy it also counts how the atoms share the space.", "Our own script averages the atoms' charges, and gives any maximum of the density on a bond between two like atoms of a non-metal or metalloid to those atoms.", "Electrons between the atoms, as in an electride, count as an atom's unless the density has a maximum there.", "The values leave out spin–orbit coupling."], "caution": "The crystal's structure or ground state is in some doubt; see the notes after the results.", "values": {"mean_charges_e": {"Sr": 1.07, "Ga": -2.86, "Sn": -2.86}, "charges_of_unlike_sites_e": {"Sr1": 0.94, "Sr2": 1.16, "Sr3": 1.06, "Sr4": 1.14}, "mean_basin_volumes_Å3": {"Sr": 28.1, "Ga": 65.5, "Sn": 74.9}}, "structure": {"cell": {"a": 20.242, "b": 5.641, "c": 7.967, "beta": 108.71}, "sites": [["Sr", "4i", 0.0965, 0, 0.4511], ["Sr", "4i", 0.1717, 0, 0.9668], ["Sr", "4i", 0.295, 0, 0.6807], ["Sr", "4i", 0.4658, 0, 0.209], ["Ga", "4i", 0.3175, 0, 0.2991], ["Sn", "2a", 0, 0, 0]], "relaxed_in": "r²SCAN", "starting_structure": "a calculated one from the Alexandria database"}, "ground_state": {"method": "r²SCAN", "program": "our DFT code", "energy_above_hull_meV_per_atom": 41, "magnetic_order": "ferromagnetic", "kind_of_order_is_decided_in_this_method": false}, "notes_on_the_results": {"notes": ["The remaining notes are on the crystal's structure and ground state.", "DFT often gives a metal weak moments that the real one lacks, so this one's may not be real."]}, "run_times": {"this_property": ["Our DFT code, r²SCAN single point with Bader charges (11 atoms, 243 k-points, spin-polarised): 68 s on 16 vCPUs (AMD EPYC)."]}}